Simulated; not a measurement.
{"material": "amorphous Si₅₀Mg₄₀Li₁₀ oxide", "nominal_atomic_percent": {"Li": 4.08, "Mg": 16.33, "O": 59.18, "Si": 20.41}, "how_its_cells_were_made": "The learned potential PET-MAD-S 1.6 cooled 6 melts of about 98 atoms (starting temperature 3900 to 4200 K) at 110 to 120 K/ps, with its pressure corrected to DFT's, to 45% of their starting temperature, and then to 300 K in a few ps. VASP, in r²SCAN+rVV10 without spin, then relaxed each glass's atoms and volume at 0 K. Springs kept the hot anions from pairing. So fast a quench leaves more disorder than a real glass has, and the composition may really crystallise or unmix.", "cell": "Number 2 of 6. One cell's values scatter about the glass's.", "atoms_in_the_cell": {"Li": 4, "Mg": 16, "O": 58, "Si": 20}, "structure": {"method": "A learned potential's quench, last relaxed in r²SCAN+rVV10 by our DFT code.", "cubic_cell_side_angstrom": 10.579, "positions_angstrom": {"Li": [[10.27, 8.45, 9.08], [3.9, 0.15, 9.07], [6.56, 0.95, 2.39], [3.51, 9.85, 2.02]], "Mg": [[9.14, 2.24, 3.95], [5.69, 5.13, 8.01], [7.09, 2.18, 6.78], [3.85, 5.05, 4.98], [9.95, 9.68, 5.63], [8.62, 7.09, 7.15], [2.48, 5.35, 9.18], [0.69, 0.74, 2.84], [6.57, 1.35, 9.83], [5.42, 7.12, 2.71], [7.21, 5.47, 4.13], [4.21, 2.02, 1.56], [7.66, 9.45, 8.63], [0.31, 5.76, 10.54], [3.17, 7.87, 10.57], [8.94, 5.27, 1.98]], "O": [[1.02, 4.08, 9.67], [1.76, 8.55, 2.24], [2.77, 9.82, 10.3], [2.44, 0.95, 1.74], [3.23, 8.7, 4.29], [3.86, 5.96, 3.04], [7.6, 2.78, 4.95], [9.39, 0.83, 6.24], [6.45, 7.26, 4.38], [10.37, 5.85, 6.21], [7.14, 9.31, 2.0], [8.91, 5.64, 0.02], [10.36, 8.21, 6.92], [8.35, 7.7, 9.11], [3.76, 1.72, 7.66], [0.54, 7.75, 0.1], [0.82, 6.39, 8.59], [5.42, 1.94, 5.66], [0.41, 10.31, 0.96], [5.63, 9.67, 4.91], [10.04, 2.27, 8.32], [0.42, 2.57, 3.28], [5.06, 0.19, 1.6], [7.62, 1.23, 0.86], [7.64, 0.96, 8.17], [4.62, 1.9, 10.05], [0.27, 4.95, 1.83], [1.17, 4.85, 4.22], [9.62, 8.52, 2.21], [4.03, 8.86, 6.83], [3.93, 4.27, 8.69], [6.22, 9.84, 9.97], [2.23, 7.0, 6.47], [2.59, 3.79, 2.2], [9.15, 0.47, 3.02], [0.85, 9.93, 4.3], [9.76, 2.64, 0.29], [9.63, 10.13, 8.67], [8.26, 9.13, 4.4], [3.36, 0.47, 5.42], [9.13, 5.75, 3.94], [4.87, 8.23, 1.18], [8.47, 3.36, 2.44], [7.69, 5.56, 7.97], [7.13, 3.59, 0.27], [2.7, 5.98, 0.55], [4.75, 4.4, 1.05], [5.7, 4.45, 4.69], [7.34, 8.51, 6.68], [6.84, 5.68, 2.09], [3.55, 7.14, 8.8], [6.02, 3.09, 8.15], [6.33, 5.92, 10.07], [3.17, 3.26, 5.46], [5.57, 2.36, 3.02], [1.42, 1.53, 9.88], [0.7, 7.37, 4.29], [4.65, 6.17, 6.59]], "Si": [[1.64, 8.6, 3.88], [1.83, 0.38, 0.34], [0.02, 5.92, 4.59], [3.42, 5.13, 1.72], [0.28, 2.69, 9.67], [3.81, 1.93, 6.02], [0.73, 6.9, 7.1], [1.06, 3.97, 2.83], [8.31, 2.65, 1.01], [9.3, 0.88, 7.87], [0.38, 8.71, 1.31], [5.84, 9.54, 0.94], [3.68, 7.29, 7.22], [7.9, 6.19, 9.48], [6.87, 8.61, 5.15], [6.04, 2.9, 4.43], [6.28, 4.87, 0.78], [4.51, 2.79, 8.69], [8.54, 9.58, 2.81], [4.07, 9.6, 5.39]]}}, "density": {"method": "The volume that VASP's r²SCAN+rVV10 gave after the learned potential's quench.", "known_error": "It was 4% from the measured density (root mean square) in 45 oxide glasses and dense films.", "g_per_cm3": 2.67}, "thermal_conductivity": {"method": "Calculated by the harmonic theory of Allen and Feldman, in r²SCAN+rVV10 without spin, by our plane-wave PAW DFT code. That relaxed the cell's atoms again at its volume, to 0.003 eV/Å, and found its force constants by perturbation theory, at 500 eV and Γ. They were interpolated to 4×4×4 wavevectors, with the long-ranged forces of the Born charges. A mode's diffusivity sums its couplings to the others by the heat flux, and we gave that sum's delta function a Gaussian's standard deviation of 1.4 meV, which is four spacings of the lower half of the modes. The modes have Bose–Einstein statistics, and the structure is frozen at every temperature. Anharmonicity, the long free paths of sound waves, any electrons' heat and a film's interfaces are left out.", "known_error": "It usually reads low, and it failed its check on films. For about 55 bulk oxide glasses at room temperature, it gave a median 0.8 of the measured value, and 0.65 to 1.1 for eight in ten. About a quarter of those were measured as diffusivities, which we multiplied by our own heat capacities. For 19 oxide and nitride films the median was 0.8 too, but that range was 0.5 to 1.6, and it predicted the changes between one laboratory's films no better than assuming none. In–Zn and In–Ga–Zn oxides read 0.45 to 0.75, and no oxide of Hf or Zr could be checked. Other temperatures are nearly unchecked, and the cold values can be much lower still, as Si₃N₄'s was at 100 K.", "cautions": ["Some of these results are doubtful; see the notes after them."], "at_300_k_w_per_m_k": 1.06, "along_x_y_and_z_at_300_k_w_per_m_k": [1.08, 1.09, 1.01], "by_temperature_w_per_m_k": {"100 K": 0.498, "150 K": 0.724, "200 K": 0.879, "250 K": 0.985, "300 K": 1.06, "400 K": 1.16, "500 K": 1.22, "600 K": 1.25}, "notes_on_the_results": {"cautions": ["In this cell, some interpolated modes away from Γ are imaginary, and are left out."]}}, "dielectric_response": {"method": "Perturbation theory in r²SCAN+rVV10 by our DFT code, on a shifted 2×2×2 mesh, with the ions' part from the harmonic modes at Γ. One soft mode can dominate that part in a cell.", "known_error": "These weren't themselves checked against measurements. In 356 oxide cells both constants were a median 2% above those of a method in VASP, whose static constant erred by about 25% against measured oxides. That one was 1.6 to 1.8 times too high for five of nine films with much La or Zr, and only 0.4 to 0.6 of the four highest measured constants, those of Nb₂O₅, SrTa₂O₆, LaLuO₃ and a bismuth borate.", "electronic_dielectric_constant": 2.5, "static_dielectric_constant": 7.54, "mean_born_charges_e": {"Li": 1.05, "Mg": 2.04, "O": -1.68, "Si": 3.03}}, "run_times": ["r²SCAN+rVV10 relaxation, perturbation theory with a field and Allen–Feldman sums in our DFT code (98 atoms): 411 s on 16 vCPUs (AMD EPYC)."]}